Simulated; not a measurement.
{"formula": "Hf3Co8In", "space_group": "P3m1", "property": "orbital make-up of the electronic states", "method": {"name": "r²SCAN, with Löwdin's projections of the states", "program": "our DFT code", "known_error": "In our tests on 61 crystals, our DFT code and VASP agreed within 0.05 eV on a centre and 1 point on a share nine times in ten, but another choice of orbitals often changes a share by 10 to 60% of itself, and typically moves a centre by 0.1 eV, or by 0.3 for an early metal's d and 0.7 for a metal's p."}, "notes": ["Our DFT code projects the states on free atoms' orbitals, made orthogonal by Löwdin's method, and our own script averages over energy, so counts and shares are approximate.", "A shell's centre is the mean energy of the middle 80% of its filled states, over all its element's atoms, and its marks are the means around their 10% and 90% points. Its count includes its share of the bonds, so a formally empty shell has one too.", "Energies are from the Fermi level, and states are counted down to −12 eV, or −17 for Hf 5d, In 5s and In 5p. A shell may have gaps between its marks, so its centre is a mean and needn't be a level. Weight in a distant band can pull a mark far out, and the centre too.", "Densities of states are of both spins, and are converged to about 5%, except beside narrow peaks and in dips. Those at the Fermi level are averaged over about 0.1 eV, so beside a steep edge they take in its tail.", "The rest of the states lies in shells that aren't named, such as most elements' outer s, or in no orbital, as between the atoms. Most metals' empty p shells aren't projected on, so their neighbours' counts and shares take in part of that weight.", "These states are calculated without spin–orbit coupling, which would split Hf 5d and In 5p.", "The remaining notes are on the crystal's structure and ground state.", "r²SCAN puts the magnetic metals Cr, Fe and Co too low in energy beside many of their compounds, so one that has been made can seem unstable, most of all where that element is among its competing phases.", "r²SCAN can give a metal moments that are too large, or that the real one lacks, and can choose the wrong order."], "structure": {"cell": {"a": 4.859, "c": 8.018}, "sites": [["Hf", "1a", 0, 0, 0], ["Hf", "1a", 0, 0, 0.3747], ["Hf", "1b", "1/3", "2/3", 0.5136], ["Co", "1c", "2/3", "1/3", 0.4341], ["Co", "1c", "2/3", "1/3", 0.9415], ["Co", "3d", 0.4979, 0.5021, 0.1941], ["Co", "3d", 0.8353, 0.1647, 0.6871], ["In", "1b", "1/3", "2/3", 0.8847]], "relaxed_in": "r²SCAN", "starting_structure": "a calculated one from the Alexandria database"}, "values": {"filled_shells": {"Hf 5d": {"electrons_per_atom": 3.2, "centre_eV": -2.79, "lower_mark_eV": -5.3, "upper_mark_eV": -0.6}, "Co 3d": {"electrons_per_atom": 7.8, "centre_eV": -2.62, "lower_mark_eV": -4.4, "upper_mark_eV": -0.8}, "In 5s": {"electrons_per_atom": 1.2, "centre_eV": -7.01, "lower_mark_eV": -9.0, "upper_mark_eV": -2.6}, "In 5p": {"electrons_per_atom": 2.7, "centre_eV": -3.77, "lower_mark_eV": -6.5, "upper_mark_eV": -0.9}}, "states_at_the_fermi_level_per_eV_per_atom": 0.95, "mean_states_per_eV_per_atom_in_ranges_from_the_fermi_level": {"−1.5 to 0 eV": 0.87, "−0.3 to 0 eV": 1.0, "0 to 0.3 eV": 0.81, "0 to 1.5 eV": 1.01}, "shares_at_the_fermi_level_percent": {"Co 3d": 78, "Hf 5d": 13, "In 5p": 3, "the rest": 7}, "states_at_the_fermi_level_per_eV_per_atom_of_its_element": {"Hf 5d": 0.48, "Co 3d": 1.1, "In 5s": 0.032, "In 5p": 0.29}}, "ground_state": {"method": "r²SCAN", "program": "our DFT code", "energy_above_hull_meV_per_atom": 44, "magnetic_order": "ferromagnetic"}, "notes_on_the_results": {"notes": ["Within 1.5 eV of the Fermi level the density of states, per eV and atom and averaged over about 0.1 eV, is highest (1.30) at +0.90 eV. Within 1.5 eV of the Fermi level it is lowest (0.61) at −0.70 eV."]}, "run_times": {"this_property": ["Our DFT code, r²SCAN single point with density of states (12 atoms, 405 k-points, 2,048-point k-mesh for the density of states, spin-polarised): 2.5 min on 16 vCPUs (AMD EPYC)."]}}